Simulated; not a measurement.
{"formula": "Ba3Ga3NbSi2O14", "space_group": "P321", "property": "surface energy and band edges", "of": {"face": "(1 0 -1 0)", "termination": "O, with Ba at 0.70 Å beneath it as cut"}, "method": {"name": "r²SCAN on a slab", "program": "dft"}, "notes": ["The cut isn't flat, but goes round some atoms.", "The cut breaks 13.5 Ba–O (2.74 to 3.02 Å) and 4.5 Ga–O (1.87 Å) bonds per nm², for the two new faces together.", "The slab is bare and stoichiometric. A learned potential (PET-OMat) chose its cut and starting positions, from which r²SCAN relaxed it, with its middle held.", "The remaining notes are on the crystal's structure and ground state.", "In a wide-gap oxide of Ti, V, Nb, Ta, Mo or W, the gap in r²SCAN is typically 0 to 15% below the measured edge of absorption, by our tests."], "caution": "Some of these results are doubtful; see the notes after them.", "structure": {"cell": {"a": 8.537, "c": 5.2}, "sites": [["Ba", "3e", 0.4305, 0, 0], ["Ga", "3f", 0.7438, 0, 0.5], ["Nb", "1a", 0, 0, 0], ["Si", "2d", "1/3", "2/3", 0.4805], ["O", "2d", "1/3", "2/3", 0.7872], ["O", "6g", 0.1096, 0.8925, 0.7737], ["O", "6g", 0.1758, 0.701, 0.3549]], "relaxed_in": "r²SCAN", "starting_structure": "a calculated one from the Materials Project", "slab": {"atoms": 69, "thickness_A": 22.2, "surface_cell": {"a": 5.2, "b": 8.54, "gamma": 90.0}}}, "values": {"surface_energy_J_per_m2": null, "ionisation_energy_eV": null, "electron_affinity_eV": null}, "ground_state": {"method": "r²SCAN", "program": "dft", "energy_above_hull_meV_per_atom": 0, "magnetic_order": "none"}, "notes_on_the_results": {"notes": ["More than 3.5 Å below the face, neighbouring atoms move 0.5 Å against each other as the slab relaxes, so it may no longer be a piece of this crystal. So its figures are unreliable, and none is given as a value."], "on_the_method": {"known_error": "None applies, since it gives no value."}}, "run_times": {"this_property": ["The learned potential PET-OMat, first guess at the structure, which DFT may not use (23 atoms): 11 s on 4 vCPUs (AMD EPYC).", "The learned potential PET-OMat, screening and relaxations of candidate slabs, 4 runs (at most 128 atoms): from 2.0 min (1 face) to 7.4 min (12 faces) on 16 vCPUs, summing to 14 min.", "r²SCAN relaxation in a fixed cell (46 atoms, 8 k-points, cell with vacuum, 7 steps): 88 s on 4 vCPUs (Intel Xeon 6975P-C).", "r²SCAN relaxation in a fixed cell, 4 runs (cell with vacuum): from 74 s (69 atoms, 8 k-points, 8 steps) to 4.7 min (115 atoms, 21 k-points, 6 steps) on 16 vCPUs (AMD EPYC), summing to 9.1 min.", "r²SCAN single point, 6 runs: from 26 s (23 atoms, 48 k-points) to 3.5 min (23 atoms, 704 k-points) on 4 vCPUs, summing to 8.6 min.", "r²SCAN single point, 14 runs: from 45 s (69 atoms, 8 k-points, cell with vacuum) to 11 min (138 atoms, 36 k-points, cell with vacuum) on 16 vCPUs (AMD EPYC), summing to 62 min.", "r²SCAN single point with band energies, 2 runs (bands at 22 k-points, cell with vacuum): 2.2 min (69 atoms, 12 k-points) and 9.2 min (115 atoms, 44 k-points) on 16 vCPUs (AMD EPYC).", "r²SCAN single point with band energies, 2 runs (23 atoms, bands at 1 k-point): 21 s (18 k-points) and 27 s (36 k-points) on 4 vCPUs (AMD EPYC).", "HSE06 single point with band energies (23 atoms, 18 k-points, bands at 5 k-points): 46 s on 16 vCPUs (AMD EPYC).", "HSE06 single point (69 atoms, 8 k-points, cell with vacuum): 87 min on 32 vCPUs (AMD EPYC).", "Together these used 73 vCPU-hours.", "These runs were for 5 cuts of its faces together."]}}